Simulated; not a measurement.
{"series": "Wet etching of Si(OSiH₃)₂(SiH₃)–SiH₃, with 3 further water molecules", "what_changes": "the etchant", "about": "These values are gathered from the members' own records, and the series may have further members that aren't given here. A pair of members is compared in the methods that have both. The methods disagree on it if two put it in opposite orders, each by more than any stated margin, and it's otherwise too close to tell if one is within that margin. Signs are counted likewise. A percentage is null where the mean size is within the margin. Agreement between methods doesn't show that they're right.", "quantities": [{"quantity": "the free-energy barrier at 25 °C, in kJ/mol, as the largest rise from the separate reactants, their complex or an intermediate", "methods_and_checks": ["Each cluster is a free molecule, whose name gives the bond that breaks after a dash, or as atoms 1 and 2 of its SMILES, and one step's rate isn't a film's etch rate. The functionals' values are def2-TZVPD single points by PySCF 2.15.1, in SMD water unless another continuum is named, on B3LYP-D4's structures, which a learned potential proposed, and with B3LYP-D4's vibrations. Any CCSD(T) is Psi4 1.11's DLPNO, with MP2's correction to the basis limit and ωB97M-V's solvation. The separate reactants are the cluster alone, and the etchant with its waters, each at 1 mol/L but for water, which is pure. Every method's barrier is along the path whose top is the lowest found by ωB97M-V, though it may start from a minimum beside that path, and every method's highest free energy is on that same path, which needn't be the lowest by the other methods. These calculations missed their check against measurements. ωB97M-V's barriers are 13 kJ/mol (17%) off on average for molecules in water, and order 49 of 53 clearly different pairs rightly, but its differences are about as far off as the measured ones are large. Against films' etch rates it's 27 kJ/mol (30%) off for Si, Ge and their compounds, and 44 (54%) too low for metals' oxides. It orders only 24 of 35 clear pairs of films rightly, and wrongly makes nitride faster than silica in dilute HF, and Ge slower than Si in H₂O₂.", {"for": ["OH⁻"], "about": "Water's own path also runs in such a bath, so a barrier above water's doesn't mean that this etchant slows the step."}, {"for": ["H₂O₂, as an oxidant", "HO₂⁻, as an oxidant", "peracetic acid, as an oxidant"], "about": "In our oxidations by peroxides, ωB97M-V is on average 14 kJ/mol (about 12% of the barrier) above CCSD(T) at 100 highest saddles whose O–O is over 1.7 Å, by up to 49, but on average level with it at 292 shorter ones. So a barrier with a long O–O is probably too high, and its choice between two mechanisms with unlike O–O lengths is unreliable."}, {"for": ["H₂O₂, as an oxidant", "HO₂⁻, as an oxidant", "peracetic acid, as an oxidant"], "about": "The products' complex is the lowest oxidised form that was found, which may lie further steps beyond the last saddle."}], "members": [{"member": "water", "note": "Direct.", "ωB97M-V": 89.9, "PBE0-D3(BJ)": 89.9, "r²SCAN-D4": 86.4, "LC-ωPBE-D3(BJ)": 99.9, "ωB97M-V in C-PCM": 101.5}, {"member": "OH⁻", "note": "Associative. Its record lists a doubt.", "ωB97M-V": 36.1, "PBE0-D3(BJ)": 40.1, "r²SCAN-D4": 34.0, "LC-ωPBE-D3(BJ)": 40.9, "ωB97M-V in C-PCM": 43.0}, {"member": "HF", "note": "Associative.", "ωB97M-V": 76.1, "PBE0-D3(BJ)": 83.8, "r²SCAN-D4": 79.2, "LC-ωPBE-D3(BJ)": 91.1, "ωB97M-V in C-PCM": 94.5}, {"member": "F⁻", "note": "Associative. Its record lists a doubt.", "ωB97M-V": 55.0, "PBE0-D3(BJ)": 70.7, "LC-ωPBE-D3(BJ)": 83.3, "ωB97M-V in C-PCM": 49.3}, {"member": "HF₂⁻", "note": "Associative. Its record lists a doubt.", "ωB97M-V": 66.4, "PBE0-D3(BJ)": 73.4, "r²SCAN-D4": 65.1, "LC-ωPBE-D3(BJ)": 88.5, "ωB97M-V in C-PCM": 65.0}, {"member": "H₂O₂, as an oxidant", "note": "Oxidation in several steps.", "ωB97M-V": 102.3, "PBE0-D3(BJ)": 87.9, "r²SCAN-D4": 59.3, "LC-ωPBE-D3(BJ)": 118.7, "ωB97M-V in C-PCM": 113.1}, {"member": "HO₂⁻, as an oxidant", "note": "Oxidation in several steps. Its record lists a doubt.", "ωB97M-V": 36.9, "PBE0-D3(BJ)": 42.1, "r²SCAN-D4": 34.5, "LC-ωPBE-D3(BJ)": 50.5, "ωB97M-V in C-PCM": 33.6}, {"member": "peracetic acid, as an oxidant", "note": "Oxidation in several steps.", "ωB97M-V": 88.1, "PBE0-D3(BJ)": 81.4, "r²SCAN-D4": 64.2, "LC-ωPBE-D3(BJ)": 106.3, "ωB97M-V in C-PCM": 98.9}]}, {"quantity": "the path's highest free energy above the separate reactants at 25 °C, in kJ/mol", "methods_and_checks": ["Each cluster is a free molecule, whose name gives the bond that breaks after a dash, or as atoms 1 and 2 of its SMILES, and one step's rate isn't a film's etch rate. The functionals' values are def2-TZVPD single points by PySCF 2.15.1, in SMD water unless another continuum is named, on B3LYP-D4's structures, which a learned potential proposed, and with B3LYP-D4's vibrations. Any CCSD(T) is Psi4 1.11's DLPNO, with MP2's correction to the basis limit and ωB97M-V's solvation. The separate reactants are the cluster alone, and the etchant with its waters, each at 1 mol/L but for water, which is pure. Every method's barrier is along the path whose top is the lowest found by ωB97M-V, though it may start from a minimum beside that path, and every method's highest free energy is on that same path, which needn't be the lowest by the other methods. These calculations missed their check against measurements. ωB97M-V's barriers are 13 kJ/mol (17%) off on average for molecules in water, and order 49 of 53 clearly different pairs rightly, but its differences are about as far off as the measured ones are large. Against films' etch rates it's 27 kJ/mol (30%) off for Si, Ge and their compounds, and 44 (54%) too low for metals' oxides. It orders only 24 of 35 clear pairs of films rightly, and wrongly makes nitride faster than silica in dilute HF, and Ge slower than Si in H₂O₂.", {"for": ["OH⁻"], "about": "Water's own path also runs in such a bath, so a barrier above water's doesn't mean that this etchant slows the step."}, {"for": ["H₂O₂, as an oxidant", "HO₂⁻, as an oxidant", "peracetic acid, as an oxidant"], "about": "In our oxidations by peroxides, ωB97M-V is on average 14 kJ/mol (about 12% of the barrier) above CCSD(T) at 100 highest saddles whose O–O is over 1.7 Å, by up to 49, but on average level with it at 292 shorter ones. So a barrier with a long O–O is probably too high, and its choice between two mechanisms with unlike O–O lengths is unreliable."}, {"for": ["H₂O₂, as an oxidant", "HO₂⁻, as an oxidant", "peracetic acid, as an oxidant"], "about": "The products' complex is the lowest oxidised form that was found, which may lie further steps beyond the last saddle."}], "members": [{"member": "water", "ωB97M-V": 89.9, "PBE0-D3(BJ)": 89.9, "r²SCAN-D4": 86.4, "LC-ωPBE-D3(BJ)": 99.9, "ωB97M-V in C-PCM": 101.5}, {"member": "OH⁻", "ωB97M-V": 36.1, "PBE0-D3(BJ)": 40.1, "r²SCAN-D4": 34.0, "LC-ωPBE-D3(BJ)": 40.9, "ωB97M-V in C-PCM": 43.0}, {"member": "HF", "ωB97M-V": 76.1, "PBE0-D3(BJ)": 83.8, "r²SCAN-D4": 79.2, "LC-ωPBE-D3(BJ)": 91.1, "ωB97M-V in C-PCM": 94.5}, {"member": "F⁻", "ωB97M-V": 55.0, "PBE0-D3(BJ)": 70.7, "LC-ωPBE-D3(BJ)": 83.3, "ωB97M-V in C-PCM": 49.3}, {"member": "HF₂⁻", "ωB97M-V": 66.4, "PBE0-D3(BJ)": 73.4, "r²SCAN-D4": 65.1, "LC-ωPBE-D3(BJ)": 88.5, "ωB97M-V in C-PCM": 65.0}, {"member": "H₂O₂, as an oxidant", "ωB97M-V": 102.3, "PBE0-D3(BJ)": 87.9, "r²SCAN-D4": 59.3, "LC-ωPBE-D3(BJ)": 118.7, "ωB97M-V in C-PCM": 113.1}, {"member": "HO₂⁻, as an oxidant", "ωB97M-V": 36.9, "PBE0-D3(BJ)": 42.1, "r²SCAN-D4": 34.5, "LC-ωPBE-D3(BJ)": 50.5, "ωB97M-V in C-PCM": 33.6}, {"member": "peracetic acid, as an oxidant", "ωB97M-V": 88.1, "PBE0-D3(BJ)": 81.4, "r²SCAN-D4": 64.2, "LC-ωPBE-D3(BJ)": 106.3, "ωB97M-V in C-PCM": 98.9}]}, {"quantity": "the free energy of the whole reaction with the neutral reagent, between separate molecules with no explicit water at 25 °C, in kJ/mol", "methods_and_checks": ["Each cluster is a free molecule, whose name gives the bond that breaks after a dash, or as atoms 1 and 2 of its SMILES, and one step's rate isn't a film's etch rate. The functionals' values are def2-TZVPD single points by PySCF 2.15.1, in SMD water unless another continuum is named, on B3LYP-D4's structures, which a learned potential proposed, and with B3LYP-D4's vibrations. Any CCSD(T) is Psi4 1.11's DLPNO, with MP2's correction to the basis limit and ωB97M-V's solvation. The separate reactants are the cluster alone, and the etchant with its waters, each at 1 mol/L but for water, which is pure.", "Against eight measured equilibria, ωB97M-V's net reactions are 28 kJ/mol (109%) too favourable for the four in which HF replaces a borate's OH, and 6 (47%) off on average for the rest.", {"for": ["HF"], "about": "Against the NBS tables (Wagman et al., J. Phys. Chem. Ref. Data 11, Suppl. 2, 1982), ωB97M-V in SMD hydrates a lone HF 14 kJ/mol (43%) too weakly, and a water 4 kJ/mol (16%) too strongly, which by itself makes the side with HF too high."}], "members": [{"member": "water", "ωB97M-V": -128.6, "PBE0-D3(BJ)": -106.6, "r²SCAN-D4": -123.3, "LC-ωPBE-D3(BJ)": -113.2, "CCSD(T)": -123.1, "ωB97M-V in C-PCM": -132.5}, {"member": "HF", "ωB97M-V": -164.1, "PBE0-D3(BJ)": -139.7, "r²SCAN-D4": -159.4, "LC-ωPBE-D3(BJ)": -147.2, "CCSD(T)": -158.7, "ωB97M-V in C-PCM": -165.4}, {"member": "H₂O₂, as an oxidant", "ωB97M-V": -549.4, "PBE0-D3(BJ)": -521.8, "r²SCAN-D4": -537.5, "LC-ωPBE-D3(BJ)": -537.9, "CCSD(T)": -558.3, "ωB97M-V in C-PCM": -550.9}, {"member": "peracetic acid, as an oxidant", "ωB97M-V": -552.8, "PBE0-D3(BJ)": -522.8, "r²SCAN-D4": -531.4, "LC-ωPBE-D3(BJ)": -542.3, "CCSD(T)": -558.9, "ωB97M-V in C-PCM": -552.4}], "agreement": {"margin": 4.0, "all methods": {"on_each_member's_sign": {"agree": 4, "disagree": 0}, "on_each_pair's_order": {"agree": 5, "disagree": 1}}, "PBE0-D3(BJ) against ωB97M-V": {"on_each_member's_sign": {"agree": 4, "disagree": 0}, "on_each_pair's_order": {"agree": 5, "disagree": 0, "too_close_to_tell": 1}, "mean_difference": 26.0, "mean_absolute_difference_as_percent_of_the_mean_size": 7.5, "mean_absolute_difference_in_changes_between_members_as_percent_of_their_mean_size": 1.6}, "r²SCAN-D4 against ωB97M-V": {"on_each_member's_sign": {"agree": 4, "disagree": 0}, "on_each_pair's_order": {"agree": 5, "disagree": 0, "too_close_to_tell": 1}, "mean_difference": 10.8, "mean_absolute_difference_as_percent_of_the_mean_size": 3.1, "mean_absolute_difference_in_changes_between_members_as_percent_of_their_mean_size": 3.4}, "LC-ωPBE-D3(BJ) against ωB97M-V": {"on_each_member's_sign": {"agree": 4, "disagree": 0}, "on_each_pair's_order": {"agree": 5, "disagree": 0, "too_close_to_tell": 1}, "mean_difference": 13.6, "mean_absolute_difference_as_percent_of_the_mean_size": 3.9, "mean_absolute_difference_in_changes_between_members_as_percent_of_their_mean_size": 1.4}, "CCSD(T) against ωB97M-V": {"on_each_member's_sign": {"agree": 4, "disagree": 0}, "on_each_pair's_order": {"agree": 5, "disagree": 0, "too_close_to_tell": 1}, "mean_difference": -1.02, "mean_absolute_difference_as_percent_of_the_mean_size": 1.9, "mean_absolute_difference_in_changes_between_members_as_percent_of_their_mean_size": 3.3}, "ωB97M-V in C-PCM against ωB97M-V": {"on_each_member's_sign": {"agree": 4, "disagree": 0}, "on_each_pair's_order": {"agree": 5, "disagree": 0, "too_close_to_tell": 1}, "mean_difference": -1.58, "mean_absolute_difference_as_percent_of_the_mean_size": 0.5, "mean_absolute_difference_in_changes_between_members_as_percent_of_their_mean_size": 0.8}}}]}